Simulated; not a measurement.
{"formula": "Ni7Ga2Ge2", "space_group": "P-6m2", "property": "relaxed structure and formation energy", "method": {"name": "r²SCAN", "program": "dft", "known_error": "On alloys and other crystals with few anions or none in our tests, it missed measured formation enthalpies by 0.05 eV per atom and volumes by 1.5% on average. Its competing phases and elements may have used any of our builds. Put on one zero, their energies agreed within 0.13 meV per atom in nine of ten, but about one magnetic run in fifty ended in another state."}, "notes": ["A learned potential took the relaxation's first steps, and DFT finished it. No distortion of lower symmetry was looked for, except any that an order of spins or orbitals brings, so the crystal may be unstable against one.", "The hull is built from a list of measured and predicted phases of these elements, in the same method. Most of those were relaxed by a learned potential and then loosely by DFT, which in a few left the potential's cell as it was.", "In our tests the cohesive energies of 22 transition metals missed by 0.4 eV per atom on average, and a compound carries its elements' errors in proportion.", "The states at the Fermi level are averaged over about 0.1 eV.", "A label such as Ni1 counts that element's sites, in the structure's order.", "The formation energy is relative to ferromagnetic fcc Ni, α-Ga and diamond Ge.", "Our list of phases has no other structure of this formula, so none was compared.", "The relaxed crystal is itself among the listed phases, one from the Materials Project."], "values": {"formation_energy_eV_per_atom": -0.262, "energy_above_hull_meV_per_atom": 50, "cohesive_energy_eV_per_atom": 4.44, "band_gap_eV": 0.0, "states_at_fermi_level_per_eV_per_atom": 0.39, "unenhanced_sommerfeld_coefficient_mJ_per_K2_per_mol_of_atoms": 0.92, "density_g_per_cm3": 8.68, "volume_Å3_per_atom": 12.09, "magnetic_order": "none", "dimensions_of_bonding": 3, "is_polar": false, "nearest_neighbours_Å": {"Ni–Ga": 2.28, "Ni–Ge": 2.28, "Ni–Ni": 2.45}, "neighbours": {"Ni1": "3 Ga at 2.28 Å, 2 Ge at 2.56 Å and 6 Ni at 2.59 Å", "Ni2": "8 Ni at 2.47 to 2.60 Å, 3 Ga at 2.59 Å and 3 Ge at 2.63 Å", "Ni3": "5 Ni (1 at 2.45, 1 at 2.47 and 3 at 2.58 Å), 3 Ge at 2.55 Å and 3 Ga at 2.59 Å", "Ni4": "3 Ge at 2.28 Å, 2 Ga at 2.44 and 2.49 Å and 6 Ni (3 at 2.58 and 3 at 2.60 Å)", "Ga1": "11 Ni (3 at 2.28, 2 at 2.49 and 6 at 2.59 Å)", "Ga2": "8 Ni (2 at 2.44 and 6 at 2.59 Å)", "Ge": "10 Ni (3 at 2.28 and 7 at 2.55 to 2.63 Å)"}, "shortest_distances_of_other_pairs_Å": {"Ga–Ge": 3.29, "Ga–Ga": 3.95, "Ge–Ge": 3.95}, "lowest_mixture_of_other_formulas": [{"formula": "Ni4GaGe", "space_group": "Pmc2_1", "share_of_atoms": 0.477, "formation_energy_eV_per_atom": -0.304, "structure_is_by_analogy": true}, {"formula": "Ni5Ge3", "space_group": "C2/c", "share_of_atoms": 0.273, "formation_energy_eV_per_atom": -0.27, "structure_is_from": "the Materials Project"}, {"formula": "Ni13Ga9", "space_group": "C2/m", "share_of_atoms": 0.25, "formation_energy_eV_per_atom": -0.376, "structure_is_from": "the Materials Project"}], "energy_above_that_mixture_meV_per_atom": 50}, "structure": {"cell": {"a": 3.945, "c": 9.868}, "sites": [["Ni", "1a", 0, 0, 0], ["Ni", "2h", "1/3", "2/3", 0.1256], ["Ni", "2h", "1/3", "2/3", 0.3757], ["Ni", "2i", "2/3", "1/3", 0.2528], ["Ga", "1e", "2/3", "1/3", 0], ["Ga", "1f", "2/3", "1/3", 0.5], ["Ge", "2g", 0, 0, 0.259]], "relaxed_in": "r²SCAN", "before_relaxation": {"source": "a calculated one from the Materials Project", "space_group": "P-6m2", "cell": {"a": 3.988, "c": 9.984}, "sites": [["Ni", "1a", 0, 0, 0], ["Ni", "2h", "1/3", "2/3", 0.1255], ["Ni", "2h", "1/3", "2/3", 0.3759], ["Ni", "2i", "2/3", "1/3", 0.2549], ["Ga", "1e", "2/3", "1/3", 0], ["Ga", "1f", "2/3", "1/3", 0.5], ["Ge", "2g", 0, 0, 0.2591]]}}, "notes_on_the_results": {"notes": ["No lower state came from starting with parallel or opposed spins."]}, "run_times": {"relaxation_and_ground_state": ["The learned potential PET-OMat, first guess at the structure, which DFT may not use (11 atoms): 11 s on 4 vCPUs (AMD EPYC).", "r²SCAN single point, 9 runs (11 atoms): from 14 s (324 k-points, spin-polarised, light settings) to 38 s (845 k-points) on 4 vCPUs, summing to 3.9 min.", "r²SCAN single point, 2 runs (22 atoms, 162 k-points, spin-polarised, light settings): 11 to 12 s each on 16 vCPUs (AMD EPYC).", "r²SCAN relaxation (11 atoms, 400 k-points, 5 steps): 8 s on 16 vCPUs (AMD EPYC).", "r²SCAN single point with band energies (11 atoms, 400 k-points, bands at 156 k-points): 10 s on 16 vCPUs (AMD EPYC).", "Together these used 27 vCPU-minutes."]}}